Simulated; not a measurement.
{"material": "monolayer Sb₂Te₃ on Ru(10-11)", "family": "contacts to monolayer semiconductors", "design": {"channel": "Sb2Te3", "contact": "Ru", "face": "(10-11)"}, "system": "monolayer Sb₂Te₃ on Ru(10-11)", "channel": "Sb₂Te₃", "contact": "Ru", "contact_structure": "hcp", "contact_face": "(10-11)", "method": "One unstrained sheet on a slab of the contact, relaxed in r²SCAN+rVV10 by our DFT code, with 0.1 eV of Gaussian smearing, from a structure that the learned potential PET-MAD had chosen and relaxed. The free sheet's HSE06 band edges, with spin–orbit shifts from r²SCAN in VASP, are placed by the electrostatic potential at the sheet's innermost atoms. The values are the cells' weighted mean.", "check_against_measurements": {"summary": "Against published spectra of 18 monolayers on clean conductors (such as those of Bruix et al.), hole barriers were 0.20 eV off (root mean square, and 0.64 at worst), and the change from one channel to another 0.13 eV off, while three monolayer transistors' electron barriers (Xing et al. and Liu et al.) were 0.16 to 0.63 eV under the calculated ones. The change from one contact to another is much less sure: in those spectra it was 0.23 eV off, no better than predicting no change (0.20), and in devices, mostly of thicker flakes that were calculated as one sheet, it was 0.34 eV off against 0.42, a gain that rests on one laboratory's series, with only 5 of 14 large calculated changes measured at half their size or more. One more measured contact gave no result, as its relaxation didn't settle. A later comparison, with one spectrum each of MoSSe, WSSe, PtTe₂, phosphorene, arsenene and PbI₂ (such as that of Sakano et al.), was worse: their hole barriers were 0.38 eV off (0.73 for phosphorene), and a change of channel 0.41 eV, against 0.73 for predicting none. Beyond those, only the dichalcogenides of Mo and W, PtSe₂, InSe and GaSe were compared. The other properties, the metallic compounds and most of the other contacts weren't.", "properties": {"electron barrier": {"bar": "missed, with an error of 0.23 eV in a change of contact in spectra, against 0.20 for predicting no change, though it met the bar in devices and, over all the spectra, for a change of channel", "least_change_taken_as_resolved": "0.45 eV"}, "hole barrier": {"bar": "missed, with an error of 0.23 eV in a change of contact in spectra, against 0.20 for predicting no change, though it met the bar in devices and, over all the spectra, for a change of channel", "least_change_taken_as_resolved": "0.45 eV"}}, "failed": {"a barrier's change between two contacts, against spectra": "an error in a change of 0.23 eV, against a bar of 0.40 and 0.20 for predicting no change, though it beat that against devices"}}, "limits": "This is an ideal, clean and static contact to an undoped sheet, unlike a metal that is evaporated straight onto one. The free sheet's edges are moved rigidly, which leaves out the contact's screening of the gap and the mixing of their states. Barriers read from transistors can be far lower. Only pure Fe, Co and Ni have spin, and no charge density wave is looked for, though a contact's free top layer can relax into one. The sheet can shift one thin slab's work function by up to about 0.3 eV.", "caution": "Some of these results are doubtful; see the notes after them.", "definitions": "The electron barrier is the sheet's conduction edge less the Fermi level, and the hole barrier the Fermi level less its valence edge. The spacing is between the two facing planes of atoms. The work of separation parts the two without letting either relax.", "free_sheet": {"structure": "quintuple layer", "lattice_A": [4.263, 4.263], "ionisation_energy_eV": 5.16, "electron_affinity_eV": 4.426}, "values": {"electron_barrier_eV": 0.049, "hole_barrier_eV": 0.685, "work_function_of_slab_underside_eV": 5.071, "vacuum_level_change_on_adding_sheet_eV": -0.449, "rigid_work_of_separation_J_per_m2": 3.847, "spacing_between_outer_planes_A": 1.938}, "cells": [{"contact_thickness": "10 planes", "contact_strains": [0.0298, -0.044], "area_A2": 141.67, "weight": 0.5, "values": {"electron_barrier_eV": 0.066, "hole_barrier_eV": 0.668, "work_function_of_slab_underside_eV": 5.078, "vacuum_level_change_on_adding_sheet_eV": -0.429, "rigid_work_of_separation_J_per_m2": 3.906, "spacing_between_outer_planes_A": 1.926}, "largest_force_eV_per_A": 0.025, "structure_from_learned_potential": {"cell_A": [[-2.132, 11.076, 0.0], [-12.79, 0.0, 0.0], [0.0, 0.0, 32.633]], "symbols": ["Sb", "Sb", "Te", "Te", "Te", "Sb", "Sb", "Te", "Te", "Te", "Sb", "Sb", "Te", "Te", "Te", "Sb", "Sb", "Te", "Te", "Te", "Sb", "Sb", "Te", "Te", "Te", "Sb", "Sb", "Te", "Te", "Te", "Sb", "Sb", "Te", "Te", "Te", "Sb", "Sb", "Te", "Te", "Te", "Sb", "Sb", "Te", "Te", "Te", "Ru", "Ru", "Ru", "Ru", "Ru", "Ru", "Ru", "Ru", "Ru", "Ru", "Ru", "Ru", "Ru", "Ru", "Ru", "Ru", "Ru", "Ru", "Ru", "Ru", "Ru", "Ru", "Ru", "Ru", "Ru", "Ru", "Ru", "Ru", "Ru", "Ru", "Ru", "Ru", "Ru", "Ru", "Ru", "Ru", "Ru", "Ru", "Ru", "Ru", "Ru", "Ru", "Ru", "Ru", "Ru", "Ru", "Ru", "Ru", "Ru", "Ru", "Ru", "Ru", "Ru", "Ru", "Ru", "Ru", "Ru", "Ru", "Ru", "Ru", "Ru", "Ru", "Ru", "Ru", "Ru", "Ru", "Ru", "Ru", "Ru", "Ru", "Ru", "Ru", "Ru", "Ru", "Ru", "Ru", "Ru", "Ru", "Ru", "Ru", "Ru", "Ru", "Ru", "Ru", "Ru", "Ru", "Ru", "Ru", "Ru", "Ru", "Ru", "Ru", "Ru", "Ru", "Ru", "Ru", "Ru", "Ru", "Ru", "Ru", "Ru", "Ru", "Ru", "Ru", "Ru", "Ru", "Ru", "Ru", "Ru", "Ru"], "positions_A": [[-10.556, -0.04, 19.927], [-10.499, 2.439, 23.521], [-8.273, 1.042, 21.795], [-10.636, 0.016, 25.372], [-10.848, 2.495, 17.543], [-12.611, 3.924, 19.52], [-12.629, 6.079, 23.762], [-10.45, 4.876, 21.412], [-12.452, 3.763, 25.419], [-12.102, 6.459, 17.709], [-14.43, 7.201, 19.323], [-14.804, 9.817, 23.531], [-12.672, 8.539, 21.346], [-14.71, 7.419, 25.258], [-14.302, 9.733, 17.578], [-5.387, -0.742, 19.475], [-6.358, 2.403, 23.771], [-4.01, 1.32, 21.883], [-6.225, -0.148, 25.502], [-6.056, 2.159, 17.842], [-8.486, 3.3, 20.008], [-8.319, 6.131, 23.768], [-6.3, 4.772, 21.764], [-8.381, 3.526, 25.419], [-8.239, 4.988, 17.231], [-8.944, 8.009, 17.667], [-10.546, 9.71, 24.103], [-8.488, 8.533, 21.828], [-10.491, 7.287, 25.633], [-10.641, 10.94, 17.23], [-2.625, -0.078, 19.756], [-1.934, 2.456, 23.731], [0.165, 1.318, 21.402], [-1.91, -0.128, 25.374], [-1.967, 2.472, 17.716], [-4.092, 3.533, 19.523], [-4.129, 6.024, 23.57], [-1.939, 4.91, 21.746], [-3.964, 3.679, 25.382], [-3.938, 5.766, 17.558], [-6.695, 7.52, 19.871], [-6.226, 9.758, 23.639], [-4.196, 8.52, 21.51], [-6.239, 7.271, 25.397], [-5.525, 9.128, 17.18], [-0.002, 0.096, 15.456], [-2.264, 6.102, 15.489], [-2.487, 1.092, 15.514], [-4.809, 7.148, 15.504], [-4.97, 2.076, 15.459], [-7.351, 8.15, 15.521], [-7.44, 3.091, 15.585], [-9.871, 9.135, 15.491], [-10.068, 4.105, 15.554], [-12.443, 10.122, 15.536], [-12.58, 5.1, 15.491], [-12.048, 2.527, 15.166], [-14.385, 8.538, 15.164], [-1.749, 3.549, 15.197], [-4.06, 9.617, 15.099], [-4.276, 4.538, 15.172], [-6.582, 10.611, 15.16], [-6.768, 5.589, 15.139], [-6.962, 0.533, 15.153], [-9.323, 6.571, 15.215], [-9.477, 1.518, 15.234], [-11.851, 7.562, 15.187], [-11.194, 0.546, 13.482], [-13.519, 6.588, 13.482], [-0.923, 1.553, 13.482], [-3.248, 7.595, 13.482], [-3.442, 2.56, 13.482], [-5.768, 8.602, 13.482], [-5.961, 3.567, 13.482], [-8.287, 9.609, 13.482], [-8.481, 4.574, 13.482], [-10.806, 10.616, 13.482], [-11.0, 5.581, 13.482], [-10.411, 2.987, 13.144], [-12.736, 9.028, 13.144], [-12.93, 3.994, 13.144], [-2.466, 10.036, 13.144], [-2.659, 5.001, 13.144], [-4.985, 11.042, 13.144], [-5.178, 6.008, 13.144], [-5.372, 0.973, 13.144], [-7.698, 7.015, 13.144], [-7.892, 1.98, 13.144], [-10.217, 8.022, 13.144], [-9.597, 1.093, 11.396], [-11.923, 7.134, 11.396], [-12.116, 2.1, 11.396], [-1.652, 8.141, 11.396], [-1.846, 3.106, 11.396], [-4.171, 9.148, 11.396], [-4.365, 4.113, 11.396], [-6.69, 10.155, 11.396], [-6.884, 5.12, 11.396], [-7.078, 0.086, 11.396], [-9.404, 6.127, 11.396], [-8.814, 3.533, 11.057], [-11.14, 9.575, 11.057], [-11.334, 4.54, 11.057], [-13.659, 10.582, 11.057], [-13.853, 5.547, 11.057], [-1.257, 0.512, 11.057], [-3.582, 6.554, 11.057], [-3.776, 1.519, 11.057], [-6.102, 7.561, 11.057], [-6.295, 2.526, 11.057], [-8.621, 8.568, 11.057], [-8.001, 1.639, 9.298], [-10.326, 7.68, 9.298], [-10.52, 2.646, 9.298], [-12.846, 8.688, 9.298], [-13.039, 3.653, 9.298], [-2.575, 9.694, 9.298], [-2.769, 4.66, 9.298], [-5.094, 10.701, 9.298], [-5.288, 5.667, 9.298], [-5.482, 0.632, 9.298], [-7.807, 6.674, 9.298], [-7.218, 4.079, 8.988], [-9.544, 10.121, 8.988], [-9.737, 5.086, 8.988], [-9.931, 0.052, 8.988], [-12.257, 6.093, 8.988], [-12.45, 1.059, 8.988], [-1.986, 7.1, 8.988], [-2.18, 2.066, 8.988], [-4.505, 8.107, 8.988], [-4.699, 3.072, 8.988], [-7.024, 9.114, 8.988], [-6.405, 2.185, 7.278], [-8.73, 8.227, 7.278], [-8.924, 3.192, 7.278], [-11.249, 9.234, 7.278], [-11.443, 4.199, 7.278], [-13.768, 10.241, 7.278], [-1.172, 5.206, 7.278], [-1.366, 0.171, 7.278], [-3.692, 6.213, 7.278], [-3.885, 1.178, 7.278], [-6.211, 7.22, 7.278], [-5.622, 4.626, 7.0], [-7.947, 10.667, 7.0], [-8.141, 5.633, 7.0], [-8.335, 0.598, 7.0], [-10.66, 6.64, 7.0], [-10.854, 1.605, 7.0], [-13.18, 7.646, 7.0], [-0.583, 2.612, 7.0], [-2.909, 8.654, 7.0], [-3.103, 3.619, 7.0], [-5.428, 9.66, 7.0]]}, "structure_after_dft": {"cell_A": [[-2.132, 11.076, 0.0], [-12.79, 0.0, 0.0], [0.0, 0.0, 32.633]], "symbols": ["Sb", "Sb", "Te", "Te", "Te", "Sb", "Sb", "Te", "Te", "Te", "Sb", "Sb", "Te", "Te", "Te", "Sb", "Sb", "Te", "Te", "Te", "Sb", "Sb", "Te", "Te", "Te", "Sb", "Sb", "Te", "Te", "Te", "Sb", "Sb", "Te", "Te", "Te", "Sb", "Sb", "Te", "Te", "Te", "Sb", "Sb", "Te", "Te", "Te", "Ru", "Ru", "Ru", "Ru", "Ru", "Ru", "Ru", "Ru", "Ru", "Ru", "Ru", "Ru", "Ru", "Ru", "Ru", "Ru", "Ru", "Ru", "Ru", "Ru", "Ru", "Ru", "Ru", "Ru", "Ru", "Ru", "Ru", "Ru", "Ru", "Ru", "Ru", "Ru", "Ru", "Ru", "Ru", "Ru", "Ru", "Ru", "Ru", "Ru", "Ru", "Ru", "Ru", "Ru", "Ru", "Ru", "Ru", "Ru", "Ru", "Ru", "Ru", "Ru", "Ru", "Ru", "Ru", "Ru", "Ru", "Ru", "Ru", "Ru", "Ru", "Ru", "Ru", "Ru", "Ru", "Ru", "Ru", "Ru", "Ru", "Ru", "Ru", "Ru", "Ru", "Ru", "Ru", "Ru", "Ru", "Ru", "Ru", "Ru", "Ru", "Ru", "Ru", "Ru", "Ru", "Ru", "Ru", "Ru", "Ru", "Ru", "Ru", "Ru", "Ru", "Ru", "Ru", "Ru", "Ru", "Ru", "Ru", "Ru", "Ru", "Ru", "Ru", "Ru", "Ru", "Ru", "Ru", "Ru", "Ru", "Ru"], "positions_A": [[-10.522, 0.11, 20.468], [-10.573, 1.93, 24.136], [-8.249, 0.447, 22.112], [-10.679, -0.586, 25.919], [-10.648, 2.493, 17.277], [-13.543, 3.986, 20.059], [-12.886, 5.699, 23.954], [-10.548, 4.277, 22.084], [-12.632, 3.08, 25.805], [-11.915, 6.328, 17.546], [-14.143, 6.749, 19.442], [-14.816, 9.326, 24.112], [-12.744, 7.816, 21.77], [-14.769, 6.862, 25.758], [-14.181, 9.655, 17.353], [-5.065, -0.779, 19.676], [-6.358, 2.122, 24.252], [-4.257, 0.595, 22.188], [-6.36, -0.671, 25.92], [-6.274, 1.874, 17.442], [-8.976, 2.622, 20.436], [-8.47, 5.549, 24.022], [-6.332, 4.355, 22.273], [-8.437, 3.099, 25.935], [-8.202, 4.966, 17.112], [-8.944, 7.927, 17.478], [-10.626, 9.139, 24.574], [-8.645, 7.972, 22.222], [-10.62, 6.709, 25.976], [-10.742, 10.793, 17.111], [-2.424, 0.273, 20.002], [-2.037, 1.927, 24.284], [0.127, 0.796, 22.173], [-2.031, -0.732, 25.806], [-1.172, 2.07, 17.193], [-3.294, 2.887, 19.212], [-4.431, 5.754, 24.11], [-2.246, 4.354, 22.404], [-4.172, 3.106, 25.882], [-3.908, 5.605, 17.367], [-6.515, 7.573, 20.444], [-6.404, 9.21, 24.113], [-4.248, 8.055, 22.09], [-6.425, 6.765, 25.897], [-5.587, 9.095, 17.084], [-0.022, 0.049, 15.342], [-2.27, 6.066, 15.351], [-2.561, 1.038, 15.304], [-4.792, 7.103, 15.389], [-4.925, 2.074, 15.294], [-7.36, 8.124, 15.366], [-7.455, 3.076, 15.397], [-9.858, 9.096, 15.347], [-10.067, 4.111, 15.37], [-12.478, 10.075, 15.355], [-12.613, 5.076, 15.332], [-12.039, 2.509, 15.056], [-14.414, 8.511, 15.018], [-1.768, 3.502, 15.039], [-4.09, 9.566, 15.0], [-4.288, 4.526, 15.02], [-6.593, 10.561, 15.02], [-6.786, 5.57, 15.016], [-6.953, 0.52, 15.106], [-9.319, 6.54, 15.075], [-9.506, 1.483, 15.121], [-11.873, 7.513, 15.079], [-11.194, 0.546, 13.358], [-13.519, 6.588, 13.358], [-0.923, 1.553, 13.358], [-3.248, 7.595, 13.358], [-3.442, 2.56, 13.358], [-5.768, 8.602, 13.358], [-5.961, 3.567, 13.358], [-8.287, 9.609, 13.358], [-8.481, 4.574, 13.358], [-10.806, 10.616, 13.358], [-11.0, 5.581, 13.358], [-10.411, 2.987, 13.008], [-12.736, 9.028, 13.008], [-12.93, 3.994, 13.008], [-2.466, 10.036, 13.008], [-2.659, 5.001, 13.008], [-4.985, 11.042, 13.008], [-5.178, 6.008, 13.008], [-5.372, 0.973, 13.008], [-7.698, 7.015, 13.008], [-7.892, 1.98, 13.008], [-10.217, 8.022, 13.008], [-9.597, 1.093, 11.275], [-11.923, 7.134, 11.275], [-12.116, 2.1, 11.275], [-1.652, 8.141, 11.275], [-1.846, 3.106, 11.275], [-4.171, 9.148, 11.275], [-4.365, 4.113, 11.275], [-6.69, 10.155, 11.275], [-6.884, 5.12, 11.275], [-7.078, 0.086, 11.275], [-9.404, 6.127, 11.275], [-8.814, 3.533, 10.944], [-11.14, 9.575, 10.944], [-11.334, 4.54, 10.944], [-13.659, 10.582, 10.944], [-13.853, 5.547, 10.944], [-1.257, 0.512, 10.944], [-3.582, 6.554, 10.944], [-3.776, 1.519, 10.944], [-6.102, 7.561, 10.944], [-6.295, 2.526, 10.944], [-8.621, 8.568, 10.944], [-8.001, 1.639, 9.192], [-10.326, 7.68, 9.192], [-10.52, 2.646, 9.192], [-12.846, 8.688, 9.192], [-13.039, 3.653, 9.192], [-2.575, 9.694, 9.192], [-2.769, 4.66, 9.192], [-5.094, 10.701, 9.192], [-5.288, 5.667, 9.192], [-5.482, 0.632, 9.192], [-7.807, 6.674, 9.192], [-7.218, 4.079, 8.871], [-9.544, 10.121, 8.871], [-9.737, 5.086, 8.871], [-9.931, 0.052, 8.871], [-12.257, 6.093, 8.871], [-12.45, 1.059, 8.871], [-1.986, 7.1, 8.871], [-2.18, 2.066, 8.871], [-4.505, 8.107, 8.871], [-4.699, 3.072, 8.871], [-7.024, 9.114, 8.871], [-6.405, 2.185, 7.193], [-8.73, 8.227, 7.193], [-8.924, 3.192, 7.193], [-11.249, 9.234, 7.193], [-11.443, 4.199, 7.193], [-13.768, 10.241, 7.193], [-1.172, 5.206, 7.193], [-1.366, 0.171, 7.193], [-3.692, 6.213, 7.193], [-3.885, 1.178, 7.193], [-6.211, 7.22, 7.193], [-5.622, 4.626, 6.908], [-7.947, 10.667, 6.908], [-8.141, 5.633, 6.908], [-8.335, 0.598, 6.908], [-10.66, 6.64, 6.908], [-10.854, 1.605, 6.908], [-13.18, 7.646, 6.908], [-0.583, 2.612, 6.908], [-2.909, 8.654, 6.908], [-3.103, 3.619, 6.908], [-5.428, 9.66, 6.908]]}}, {"contact_thickness": "12 planes", "contact_strains": [0.0298, -0.044], "area_A2": 141.67, "weight": 0.5, "values": {"electron_barrier_eV": 0.031, "hole_barrier_eV": 0.703, "work_function_of_slab_underside_eV": 5.063, "vacuum_level_change_on_adding_sheet_eV": -0.468, "rigid_work_of_separation_J_per_m2": 3.788, "spacing_between_outer_planes_A": 1.951}, "largest_force_eV_per_A": 0.084, "structure_from_learned_potential": {"cell_A": [[-2.132, 11.076, 0.0], [-12.79, 0.0, 0.0], [0.0, 0.0, 34.643]], "symbols": ["Sb", "Sb", "Te", "Te", "Te", "Sb", "Sb", "Te", "Te", "Te", "Sb", "Sb", "Te", "Te", "Te", "Sb", "Sb", "Te", "Te", "Te", "Sb", "Sb", "Te", "Te", "Te", "Sb", "Sb", "Te", "Te", "Te", "Sb", "Sb", "Te", "Te", "Te", "Sb", "Sb", "Te", "Te", "Te", "Sb", "Sb", "Te", "Te", "Te", "Ru", "Ru", "Ru", "Ru", "Ru", "Ru", "Ru", "Ru", "Ru", "Ru", "Ru", "Ru", "Ru", "Ru", "Ru", "Ru", "Ru", "Ru", "Ru", "Ru", "Ru", "Ru", "Ru", "Ru", "Ru", "Ru", "Ru", "Ru", "Ru", "Ru", "Ru", "Ru", "Ru", "Ru", "Ru", "Ru", "Ru", "Ru", "Ru", "Ru", "Ru", "Ru", "Ru", "Ru", "Ru", "Ru", "Ru", "Ru", "Ru", "Ru", "Ru", "Ru", "Ru", "Ru", "Ru", "Ru", "Ru", "Ru", "Ru", "Ru", "Ru", "Ru", "Ru", "Ru", "Ru", "Ru", "Ru", "Ru", "Ru", "Ru", "Ru", "Ru", "Ru", "Ru", "Ru", "Ru", "Ru", "Ru", "Ru", "Ru", "Ru", "Ru", "Ru", "Ru", "Ru", "Ru", "Ru", "Ru", "Ru", "Ru", "Ru", "Ru", "Ru", "Ru", "Ru", "Ru", "Ru", "Ru", "Ru", "Ru", "Ru", "Ru", "Ru", "Ru", "Ru", "Ru", "Ru", "Ru", "Ru", "Ru", "Ru", "Ru", "Ru", "Ru", "Ru", "Ru", "Ru", "Ru", "Ru", "Ru", "Ru", "Ru", "Ru", "Ru", "Ru", "Ru", "Ru", "Ru", "Ru", "Ru", "Ru", "Ru"], "positions_A": [[-14.343, 2.448, 21.592], [-14.364, 4.96, 25.585], [-12.187, 3.871, 23.759], [-14.227, 2.63, 27.393], [-14.204, 4.731, 19.631], [-16.845, 6.514, 21.893], [-16.484, 8.682, 25.64], [-14.426, 7.492, 23.543], [-16.489, 6.212, 27.418], [-15.792, 8.146, 19.267], [-17.941, 9.254, 21.602], [-18.588, 12.377, 25.676], [-16.402, 11.232, 23.776], [-18.59, 9.907, 27.518], [-18.445, 12.175, 19.913], [-10.058, 2.938, 21.544], [-10.073, 5.032, 25.776], [-7.909, 3.827, 23.444], [-9.982, 2.692, 27.412], [-9.601, 5.46, 19.777], [-11.922, 6.166, 21.425], [-12.241, 8.766, 25.538], [-10.085, 7.499, 23.367], [-12.171, 6.378, 27.262], [-11.876, 8.757, 19.711], [-14.485, 9.909, 21.661], [-14.342, 12.46, 25.698], [-12.288, 11.296, 23.362], [-14.296, 9.908, 27.346], [-14.343, 12.491, 19.803], [-5.945, 2.264, 22.03], [-5.763, 4.999, 25.821], [-3.746, 3.725, 23.771], [-5.855, 2.492, 27.398], [-5.728, 4.014, 19.303], [-6.423, 7.073, 19.806], [-7.974, 8.686, 26.111], [-5.967, 7.464, 23.823], [-7.939, 6.243, 27.643], [-8.136, 9.938, 19.28], [-10.106, 9.977, 21.908], [-10.046, 12.454, 25.608], [-7.838, 11.062, 23.822], [-10.214, 10.057, 27.415], [-10.448, 12.564, 19.611], [0.032, 0.087, 17.581], [-2.291, 6.145, 17.586], [-2.45, 1.07, 17.526], [-4.838, 7.143, 17.61], [-4.926, 2.089, 17.658], [-7.349, 8.116, 17.578], [-7.548, 3.102, 17.618], [-9.926, 9.105, 17.58], [-10.061, 4.091, 17.565], [-12.394, 10.166, 17.533], [-12.533, 5.1, 17.565], [-12.02, 2.545, 17.266], [-14.327, 8.613, 17.176], [-1.757, 3.535, 17.243], [-4.065, 9.605, 17.232], [-4.252, 4.583, 17.216], [-6.567, 10.601, 17.221], [-6.8, 5.56, 17.268], [-6.962, 0.51, 17.304], [-9.328, 6.55, 17.26], [-9.532, 1.522, 17.237], [-11.872, 7.534, 17.253], [-11.194, 0.546, 15.557], [-13.519, 6.588, 15.557], [-0.923, 1.553, 15.557], [-3.248, 7.595, 15.557], [-3.442, 2.56, 15.557], [-5.768, 8.602, 15.557], [-5.961, 3.567, 15.557], [-8.287, 9.609, 15.557], [-8.481, 4.574, 15.557], [-10.806, 10.616, 15.557], [-11.0, 5.581, 15.557], [-10.411, 2.987, 15.218], [-12.736, 9.028, 15.218], [-12.93, 3.994, 15.218], [-2.466, 10.036, 15.218], [-2.659, 5.001, 15.218], [-4.985, 11.042, 15.218], [-5.178, 6.008, 15.218], [-5.372, 0.973, 15.218], [-7.698, 7.015, 15.218], [-7.892, 1.98, 15.218], [-10.217, 8.022, 15.218], [-9.597, 1.093, 13.467], [-11.923, 7.134, 13.467], [-12.116, 2.1, 13.467], [-1.652, 8.141, 13.467], [-1.846, 3.106, 13.467], [-4.171, 9.148, 13.467], [-4.365, 4.113, 13.467], [-6.69, 10.155, 13.467], [-6.884, 5.12, 13.467], [-7.078, 0.086, 13.467], [-9.404, 6.127, 13.467], [-8.814, 3.533, 13.125], [-11.14, 9.575, 13.125], [-11.334, 4.54, 13.125], [-13.659, 10.582, 13.125], [-13.853, 5.547, 13.125], [-1.257, 0.512, 13.125], [-3.582, 6.554, 13.125], [-3.776, 1.519, 13.125], [-6.102, 7.561, 13.125], [-6.295, 2.526, 13.125], [-8.621, 8.568, 13.125], [-8.001, 1.639, 11.402], [-10.326, 7.68, 11.402], [-10.52, 2.646, 11.402], [-12.846, 8.688, 11.402], [-13.039, 3.653, 11.402], [-2.575, 9.694, 11.402], [-2.769, 4.66, 11.402], [-5.094, 10.701, 11.402], [-5.288, 5.667, 11.402], [-5.482, 0.632, 11.402], [-7.807, 6.674, 11.402], [-7.218, 4.079, 11.058], [-9.544, 10.121, 11.058], [-9.737, 5.086, 11.058], [-9.931, 0.052, 11.058], [-12.257, 6.093, 11.058], [-12.45, 1.059, 11.058], [-1.986, 7.1, 11.058], [-2.18, 2.066, 11.058], [-4.505, 8.107, 11.058], [-4.699, 3.072, 11.058], [-7.024, 9.114, 11.058], [-6.405, 2.185, 9.296], [-8.73, 8.227, 9.296], [-8.924, 3.192, 9.296], [-11.249, 9.234, 9.296], [-11.443, 4.199, 9.296], [-13.768, 10.241, 9.296], [-1.172, 5.206, 9.296], [-1.366, 0.171, 9.296], [-3.692, 6.213, 9.296], [-3.885, 1.178, 9.296], [-6.211, 7.22, 9.296], [-5.622, 4.626, 8.989], [-7.947, 10.667, 8.989], [-8.141, 5.633, 8.989], [-8.335, 0.598, 8.989], [-10.66, 6.64, 8.989], [-10.854, 1.605, 8.989], [-13.18, 7.646, 8.989], [-0.583, 2.612, 8.989], [-2.909, 8.654, 8.989], [-3.103, 3.619, 8.989], [-5.428, 9.66, 8.989], [-4.808, 2.731, 7.279], [-7.134, 8.773, 7.279], [-7.328, 3.738, 7.279], [-9.653, 9.78, 7.279], [-9.847, 4.745, 7.279], [-12.172, 10.787, 7.279], [-12.366, 5.752, 7.279], [-12.56, 0.718, 7.279], [-2.095, 6.759, 7.279], [-2.289, 1.724, 7.279], [-4.614, 7.766, 7.279], [-4.026, 5.172, 7.0], [-4.219, 0.137, 7.0], [-6.545, 6.179, 7.0], [-6.738, 1.144, 7.0], [-9.064, 7.186, 7.0], [-9.258, 2.151, 7.0], [-11.583, 8.193, 7.0], [-11.777, 3.158, 7.0], [-14.102, 9.2, 7.0], [-1.506, 4.165, 7.0], [-3.832, 10.207, 7.0]]}, "structure_after_dft": {"cell_A": [[-2.132, 11.076, 0.0], [-12.79, 0.0, 0.0], [0.0, 0.0, 34.643]], "symbols": ["Sb", "Sb", "Te", "Te", "Te", "Sb", "Sb", "Te", "Te", "Te", "Sb", "Sb", "Te", "Te", "Te", "Sb", "Sb", "Te", "Te", "Te", "Sb", "Sb", "Te", "Te", "Te", "Sb", "Sb", "Te", "Te", "Te", "Sb", "Sb", "Te", "Te", "Te", "Sb", "Sb", "Te", "Te", "Te", "Sb", "Sb", "Te", "Te", "Te", "Ru", "Ru", "Ru", "Ru", "Ru", "Ru", "Ru", "Ru", "Ru", "Ru", "Ru", "Ru", "Ru", "Ru", "Ru", "Ru", "Ru", "Ru", "Ru", "Ru", "Ru", "Ru", "Ru", "Ru", "Ru", "Ru", "Ru", "Ru", "Ru", "Ru", "Ru", "Ru", "Ru", "Ru", "Ru", "Ru", "Ru", "Ru", "Ru", "Ru", "Ru", "Ru", "Ru", "Ru", "Ru", "Ru", "Ru", "Ru", "Ru", "Ru", "Ru", "Ru", "Ru", "Ru", "Ru", "Ru", "Ru", "Ru", "Ru", "Ru", "Ru", "Ru", "Ru", "Ru", "Ru", "Ru", "Ru", "Ru", "Ru", "Ru", "Ru", "Ru", "Ru", "Ru", "Ru", "Ru", "Ru", "Ru", "Ru", "Ru", "Ru", "Ru", "Ru", "Ru", "Ru", "Ru", "Ru", "Ru", "Ru", "Ru", "Ru", "Ru", "Ru", "Ru", "Ru", "Ru", "Ru", "Ru", "Ru", "Ru", "Ru", "Ru", "Ru", "Ru", "Ru", "Ru", "Ru", "Ru", "Ru", "Ru", "Ru", "Ru", "Ru", "Ru", "Ru", "Ru", "Ru", "Ru", "Ru", "Ru", "Ru", "Ru", "Ru", "Ru", "Ru", "Ru", "Ru", "Ru", "Ru", "Ru", "Ru", "Ru"], "positions_A": [[-14.007, 1.927, 21.261], [-14.671, 4.827, 26.05], [-12.498, 3.387, 24.327], [-14.401, 2.27, 27.919], [-14.178, 4.675, 19.459], [-16.821, 6.531, 22.445], [-16.605, 8.384, 26.081], [-14.533, 7.157, 24.03], [-16.702, 5.778, 27.879], [-15.877, 8.131, 19.195], [-17.759, 9.136, 21.554], [-18.793, 12.313, 26.418], [-16.693, 10.877, 24.459], [-18.7, 9.483, 27.963], [-18.532, 11.97, 19.641], [-10.612, 3.014, 22.248], [-10.334, 4.732, 26.025], [-8.091, 3.588, 23.605], [-10.086, 2.265, 27.868], [-9.307, 5.352, 19.597], [-11.457, 5.725, 21.57], [-12.302, 8.429, 25.991], [-10.154, 6.984, 23.819], [-12.253, 5.971, 27.715], [-11.677, 8.67, 19.44], [-15.236, 10.41, 22.073], [-14.517, 12.085, 26.249], [-12.299, 10.977, 24.144], [-14.393, 9.409, 27.799], [-13.927, 12.346, 19.45], [-6.508, 1.657, 22.276], [-5.923, 4.696, 26.131], [-3.877, 3.419, 24.334], [-5.98, 2.15, 28.075], [-5.693, 3.946, 19.201], [-6.386, 6.966, 19.581], [-8.039, 8.333, 26.513], [-6.093, 7.05, 24.278], [-8.178, 5.922, 27.952], [-8.194, 9.853, 19.19], [-10.115, 10.186, 22.534], [-10.208, 12.157, 26.19], [-7.857, 10.734, 24.157], [-10.315, 9.717, 27.791], [-10.408, 12.55, 19.348], [-0.004, 0.034, 17.41], [-2.281, 6.105, 17.452], [-2.42, 1.061, 17.379], [-4.824, 7.119, 17.464], [-4.922, 2.056, 17.508], [-7.339, 8.098, 17.442], [-7.554, 3.102, 17.467], [-9.949, 9.07, 17.456], [-10.096, 4.072, 17.422], [-12.417, 10.125, 17.406], [-12.546, 5.071, 17.44], [-12.048, 2.507, 17.133], [-14.36, 8.571, 17.09], [-1.776, 3.528, 17.115], [-4.071, 9.569, 17.101], [-4.271, 4.562, 17.106], [-6.579, 10.589, 17.158], [-6.8, 5.54, 17.154], [-6.998, 0.487, 17.216], [-9.357, 6.516, 17.16], [-9.536, 1.496, 17.093], [-11.893, 7.512, 17.101], [-11.194, 0.546, 15.439], [-13.519, 6.588, 15.439], [-0.923, 1.553, 15.439], [-3.248, 7.595, 15.439], [-3.442, 2.56, 15.439], [-5.768, 8.602, 15.439], [-5.961, 3.567, 15.439], [-8.287, 9.609, 15.439], [-8.481, 4.574, 15.439], [-10.806, 10.616, 15.439], [-11.0, 5.581, 15.439], [-10.411, 2.987, 15.102], [-12.736, 9.028, 15.102], [-12.93, 3.994, 15.102], [-2.466, 10.036, 15.102], [-2.659, 5.001, 15.102], [-4.985, 11.042, 15.102], [-5.178, 6.008, 15.102], [-5.372, 0.973, 15.102], [-7.698, 7.015, 15.102], [-7.892, 1.98, 15.102], [-10.217, 8.022, 15.102], [-9.597, 1.093, 13.358], [-11.923, 7.134, 13.358], [-12.116, 2.1, 13.358], [-1.652, 8.141, 13.358], [-1.846, 3.106, 13.358], [-4.171, 9.148, 13.358], [-4.365, 4.113, 13.358], [-6.69, 10.155, 13.358], [-6.884, 5.12, 13.358], [-7.078, 0.086, 13.358], [-9.404, 6.127, 13.358], [-8.814, 3.533, 13.024], [-11.14, 9.575, 13.024], [-11.334, 4.54, 13.024], [-13.659, 10.582, 13.024], [-13.853, 5.547, 13.024], [-1.257, 0.512, 13.024], [-3.582, 6.554, 13.024], [-3.776, 1.519, 13.024], [-6.102, 7.561, 13.024], [-6.295, 2.526, 13.024], [-8.621, 8.568, 13.024], [-8.001, 1.639, 11.31], [-10.326, 7.68, 11.31], [-10.52, 2.646, 11.31], [-12.846, 8.688, 11.31], [-13.039, 3.653, 11.31], [-2.575, 9.694, 11.31], [-2.769, 4.66, 11.31], [-5.094, 10.701, 11.31], [-5.288, 5.667, 11.31], [-5.482, 0.632, 11.31], [-7.807, 6.674, 11.31], [-7.218, 4.079, 10.97], [-9.544, 10.121, 10.97], [-9.737, 5.086, 10.97], [-9.931, 0.052, 10.97], [-12.257, 6.093, 10.97], [-12.45, 1.059, 10.97], [-1.986, 7.1, 10.97], [-2.18, 2.066, 10.97], [-4.505, 8.107, 10.97], [-4.699, 3.072, 10.97], [-7.024, 9.114, 10.97], [-6.405, 2.185, 9.213], [-8.73, 8.227, 9.213], [-8.924, 3.192, 9.213], [-11.249, 9.234, 9.213], [-11.443, 4.199, 9.213], [-13.768, 10.241, 9.213], [-1.172, 5.206, 9.213], [-1.366, 0.171, 9.213], [-3.692, 6.213, 9.213], [-3.885, 1.178, 9.213], [-6.211, 7.22, 9.213], [-5.622, 4.626, 8.898], [-7.947, 10.667, 8.898], [-8.141, 5.633, 8.898], [-8.335, 0.598, 8.898], [-10.66, 6.64, 8.898], [-10.854, 1.605, 8.898], [-13.18, 7.646, 8.898], [-0.583, 2.612, 8.898], [-2.909, 8.654, 8.898], [-3.103, 3.619, 8.898], [-5.428, 9.66, 8.898], [-4.808, 2.731, 7.216], [-7.134, 8.773, 7.216], [-7.328, 3.738, 7.216], [-9.653, 9.78, 7.216], [-9.847, 4.745, 7.216], [-12.172, 10.787, 7.216], [-12.366, 5.752, 7.216], [-12.56, 0.718, 7.216], [-2.095, 6.759, 7.216], [-2.289, 1.724, 7.216], [-4.614, 7.766, 7.216], [-4.026, 5.172, 6.932], [-4.219, 0.137, 6.932], [-6.545, 6.179, 6.932], [-6.738, 1.144, 6.932], [-9.064, 7.186, 6.932], [-9.258, 2.151, 6.932], [-11.583, 8.193, 6.932], [-11.777, 3.158, 6.932], [-14.102, 9.2, 6.932], [-1.506, 4.165, 6.932], [-3.832, 10.207, 6.932]]}}], "notes_on_the_results": {"notes": ["a bond in the sheet has changed by over 10%, so the barriers only say where the free sheet's edges would lie"]}, "run_times": ["starting structure from the learned potential PET-MAD, 2 runs (155 to 177 atoms): 163 to 241 s each on 16 vCPUs (AMD EPYC, Intel Xeon).", "r²SCAN+rVV10 relaxation in our DFT code, 5 runs (155 to 177 atoms): 1,123 to 5,837 s each on 60 vCPUs (AMD EPYC).", "r²SCAN+rVV10 single point in our DFT code, 2 runs (155 to 177 atoms): 308 to 378 s each on 60 vCPUs (Intel Xeon).", "r²SCAN+rVV10 single points on the whole and its two parts in our DFT code, 2 runs (155 to 177 atoms): 307 to 501 s each on 60 vCPUs (AMD EPYC)."]}